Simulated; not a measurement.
{"formula": "Nd7Pt3", "space_group": "P6_3mc", "property": "plasma frequency and Fermi velocity", "method": {"name": "r²SCAN", "program": "Our DFT code and BoltzTraP2 26.3.1", "known_error": "In our tests on 28 metals, its plasma frequencies missed the measured ones by 13% in the median and were mostly too high, most of all in the magnets Fe and FeSn, at 1.7 and 2.6 times the measured."}, "notes": ["BoltzTraP2 interpolated the bands from 231 irreducible k-points. The sums over the Fermi surface are at 300 K, without spin–orbit coupling. The plasma frequency is Drude's, unscreened. All electrons are taken to have one mean free path λ, which isn't calculated. Correlations that make electrons heavier are left out.", "The remaining notes are on the crystal's structure and ground state.", "Nd is calculated as trivalent, with its 4f electrons held in the core, so their moment and levels are left out. Its PAW file is pslibrary's, regenerated with an added f projector that was set by agreement with VASP.", "The ground state's values with spin–orbit coupling are our DFT code's without it, plus the changes that VASP finds in r²SCAN, since our DFT code can't add it with our PAW files that hold 4f electrons in the core."], "values": {"plasma_frequency_eV": 1.77, "rms_fermi_velocity_1e5_m_per_s": 1.87, "resistivity_times_mean_free_path_1e-16_ohm_m2": 31.4, "lowest_plasma_frequency_eV": 1.69, "highest_plasma_frequency_eV": 1.93, "resistivity_times_mean_free_path_along_best_axis_1e-16_ohm_m2": 25.5, "resistivity_times_mean_free_path_along_worst_axis_1e-16_ohm_m2": 35.5}, "structure": {"cell": {"a": 10.162, "c": 6.478}, "sites": [["Nd", "2b", "1/3", "2/3", 0], ["Nd", "6c", 0.1267, 0.8733, 0.2118], ["Nd", "6c", 0.4631, 0.5369, 0.5166], ["Pt", "6c", 0.1892, 0.8108, 0.7666]], "relaxed_in": "r²SCAN", "starting_structure": "a calculated one from the Materials Project"}, "ground_state": {"method": "r²SCAN", "program": "our DFT code", "energy_above_hull_meV_per_atom": 0, "magnetic_order_without_4f_moments": "none"}, "notes_on_the_results": {"notes": ["The plasma frequency is 1.69 eV in the ab plane and 1.93 along c, with a root mean square of 1.77. On their own k-mesh, these sums have 1.00 states per eV and atom at the Fermi level.", "The resistivity times λ is 35.5 × 10⁻¹⁶ Ω m² in the ab plane and 25.5 along c, with a harmonic mean of 31.4."]}, "run_times": {"this_property": ["Our DFT code, r²SCAN single point with band energies, 7 runs (20 atoms, 96 k-points): from 22 s (bands at 20 k-points) to 2.2 min (bands at 320 k-points) on 16 vCPUs (AMD EPYC), summing to 9.7 min.", "BoltzTraP2, band interpolation and Boltzmann transport, 4 runs (20 atoms, 14 bands): from 3 s (20 irreducible k-points) to 4 s (231 irreducible k-points) on 4 vCPUs (AMD EPYC), summing to 14 s.", "Together these used 2.6 vCPU-hours."]}}